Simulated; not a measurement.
{"formula": "Bi8S3", "space_group": "R-3m", "property": "electric field gradients and quadrupole couplings", "method": {"name": "r²SCAN+rVV10", "program": "dft", "known_error": "In our tests on 74 crystals, 83 quadrupole couplings of various elements lay typically 10% from the measured ones, and within 25% four times in five, though small ones can be far off."}, "notes": ["The gradients are for atoms at rest. Vzz is the tensor's principal value of largest size. A coupling is the size of eQVzz/h, for the isotope's tabulated quadrupole moment Q (Stone, IAEA, INDC(NDS)-0833, 2021, and for Bi arXiv:2503.19488). A site's number counts its element's sites in the structure's order. The gradients are calculated with harder PAW data than usual, which can change the gradients at elements other than Bi by about a tenth.", "Spin–orbit coupling is left out, which can move the gradients at and beside Bi. In our tests it moved some heavy elements' by next to nothing, and Bi's in Bi₂Se₃ by over half."], "caution": "The crystal's structure or ground state is in some doubt; see the notes after the results.", "structure": {"cell": {"a": 4.306, "c": 63.286}, "sites": [["Bi", "6c", 0, 0, 0.084], ["Bi", "6c", 0, 0, 0.1801], ["Bi", "6c", 0, 0, 0.3596], ["Bi", "6c", 0, 0, 0.4443], ["S", "3a", 0, 0, 0], ["S", "6c", 0, 0, 0.2864]], "relaxed_in": "r²SCAN+rVV10", "starting_structure": "a calculated one, made by putting other elements into a structure from the Materials Project or the Crystallography Open Database and relaxing it with the learned potential PET-OMat"}, "values": {"sites": {"Bi1": {"Vzz_1e21_V_per_m2": 5.51, "asymmetry": 0.0, "Vzz_axis": "along c", "isotope": "209Bi", "quadrupole_coupling_size_MHz": 56.3, "highest_NQR_line_MHz": 9.38}, "Bi2": {"Vzz_1e21_V_per_m2": 4.53, "asymmetry": 0.0, "Vzz_axis": "along c", "isotope": "209Bi", "quadrupole_coupling_size_MHz": 46.2, "highest_NQR_line_MHz": 7.7}, "Bi3": {"Vzz_1e21_V_per_m2": -16.3, "asymmetry": 0.0, "Vzz_axis": "along c", "isotope": "209Bi", "quadrupole_coupling_size_MHz": 167, "highest_NQR_line_MHz": 27.8}, "Bi4": {"Vzz_1e21_V_per_m2": 4.19, "asymmetry": 0.0, "Vzz_axis": "along c", "isotope": "209Bi", "quadrupole_coupling_size_MHz": 42.7, "highest_NQR_line_MHz": 7.12}, "S1": {"Vzz_1e21_V_per_m2": -1.65, "asymmetry": 0.0, "isotope": "33S", "quadrupole_coupling_size_MHz": 2.76, "highest_NQR_line_MHz": 1.38}, "S2": {"Vzz_1e21_V_per_m2": -4.64, "asymmetry": 0.0, "isotope": "33S", "quadrupole_coupling_size_MHz": 7.79, "highest_NQR_line_MHz": 3.89}}}, "ground_state": {"method": "r²SCAN+rVV10", "program": "dft", "energy_above_hull_meV_per_atom": 37, "magnetic_order": "none"}, "notes_on_the_results": {"notes": ["By Löwdin's projections, Bi1's p orbital along the axis of Vzz holds 1.00 electrons, and the two across it 0.98 each on average; Bi2's p orbital along the axis of Vzz holds 1.04 electrons, and the two across it 1.02 each on average; Bi3's p orbital along the axis of Vzz holds 0.80 electrons, and the two across it 0.73 each on average. These counts move charge from anions to cations, so they compare only between sites with like neighbours, and to about 0.03 electron. In our tests an imbalance of under 0.2 electron followed the gradient poorly.", "The remaining notes are on the crystal's structure and ground state.", "The ground state's bands, in r²SCAN+rVV10, touch or overlap only slightly, and that functional can close a real gap.", "Spin–orbit coupling takes the ground state's density of states at the Fermi level from 0.06 to 0.26 per eV per atom."]}, "run_times": {"this_property": ["r²SCAN+rVV10 single point with electric field gradients (11 atoms, 169 k-points, 800 eV cutoff): 64 s on 4 vCPUs (AMD EPYC).", "r²SCAN+rVV10 single point (11 atoms, 169 k-points): 31 s on 4 vCPUs (AMD EPYC).", "Together these used 6.3 vCPU-minutes."]}}